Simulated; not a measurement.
{"formula": "Y6MoO12", "space_group": "R-3", "property": "Raman spectrum", "method": {"name": "harmonic modes at Γ, from force constants, Born charges and Raman tensors by perturbation theory in r²SCAN, with Placzek's formula for a powder's areas at 532 nm and 300 K, off resonance", "program": "The DFT code, with our own scripts for the modes, their symmetries and their areas", "known_error": "In our tests on 40 insulators, half of 110 measured Raman lines were met within 1.4%, and nine in ten within 7%; the line of largest area was the one that is measured strongest in 8 of 10 crystals (whose spectra we took from memory), and no efficiency was set against a measured one."}, "notes": ["Strongest means of largest area. Widths aren't calculated, and a narrow line may stand taller.", "The remaining notes are on the crystal's structure and ground state.", "The gap in r²SCAN is typically 20 to 30% too narrow, by our tests."], "caution": "Some of these results are doubtful; see the notes after them.", "values": {"lines_allowed_by_symmetry": 18, "strongest_line_cm-1": 761, "strongest_line_percent_of_area": 47, "strongest_line_efficiency_1e-9_per_cm_per_sr": 630, "total_efficiency_1e-9_per_cm_per_sr": 1300, "lines": [{"frequency_cm-1": 112, "symmetry": "Eg", "area_percent_of_strongest": 6, "kinetic_energy_and_motion": "Y 89%"}, {"frequency_cm-1": 212, "symmetry": "Eg", "area_percent_of_strongest": 7, "kinetic_energy_and_motion": "O 78%, Y 22%; turns MoO₆ groups"}, {"frequency_cm-1": 339, "symmetry": "Eg", "area_percent_of_strongest": 10, "kinetic_energy_and_motion": "O 90%; stretches Y–O"}, {"frequency_cm-1": 352, "symmetry": "Ag", "area_percent_of_strongest": 14, "kinetic_energy_and_motion": "O 100%; stretches Y–O"}, {"frequency_cm-1": 391, "symmetry": "Eg", "area_percent_of_strongest": 11, "kinetic_energy_and_motion": "O 89%; stretches Y–O"}, {"frequency_cm-1": 412, "symmetry": "Ag", "area_percent_of_strongest": 11, "kinetic_energy_and_motion": "O 99%; bends MoO₆ groups"}, {"frequency_cm-1": 436, "symmetry": "Eg", "area_percent_of_strongest": 16, "kinetic_energy_and_motion": "O 98%; bends MoO₆ groups"}, {"frequency_cm-1": 555, "symmetry": "Eg", "area_percent_of_strongest": 12, "kinetic_energy_and_motion": "O 99%; stretches Mo–O antisymmetrically"}, {"frequency_cm-1": 761, "symmetry": "Ag", "area_percent_of_strongest": 100, "kinetic_energy_and_motion": "O 100%; stretches Mo–O symmetrically"}], "other_lines_cm-1": [148, 160, 169, 206, 268, 288, 464, 537], "optical_modes_by_where_symmetry_allows_them": {"Raman": "9Ag + 9Eg", "infrared": "9Au + 9Eu"}, "mean_electronic_permittivity": 4.46}, "structure": {"cell": {"a": 9.75, "c": 9.326}, "sites": [["Y", "18f", 0.0424, 0.2551, 0.6439], ["Mo", "3a", 0, 0, 0], ["O", "18f", 0.032, 0.2235, 0.4003], ["O", "18f", 0.0382, 0.1828, 0.888]], "relaxed_in": "r²SCAN", "starting_structure": "a calculated one from the Materials Cloud three-dimensional crystals database, as copied in the data set Massive Atomic Diversity"}, "ground_state": {"method": "r²SCAN", "program": "dft", "energy_above_hull_meV_per_atom": 0, "magnetic_order": "none"}, "notes_on_the_results": {"notes": ["Of the 18 lines, 9 are described in full, and 1 of the highest isn't listed at all. What is described has about 88% of the area, and takes in the 8 strongest.", "With a least direct gap of only 2.69 eV in r²SCAN, the Raman strengths are rough, and in our test a gap of 1.2 eV gave ZnO the wrong strongest line. They grow fast as a gap narrows, so any error in the gap shows in them, and a laser of 2.33 eV that is near the real gap, or above it, gives other strengths, by resonance.", "A separate calculation of its harmonic spectrum, by frozen waves, found no imaginary mode at its own wavevectors."]}, "run_times": {"this_property": ["r²SCAN DFPT Γ-point phonons, permittivity and Born charges with their ground state (19 atoms, 81 k-points, 200-point k-mesh for the field's response in a reduced basis): 4.8 min on 16 vCPUs (AMD EPYC).", "r²SCAN DFPT Raman tensors and χ⁽²⁾ with their ground state (19 atoms, 4×4×4 k-mesh, 4×4×4 k-mesh for the field's response in a reduced basis): 5.2 min on 16 vCPUs (AMD EPYC).", "Together these used 2.6 vCPU-hours."]}}